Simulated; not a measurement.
{"formula": "Ta2O5", "space_group": "C2/c", "property": "point defect", "of": {"defect": "Si on Ta's site"}, "method": {"name": "r²SCAN supercell at one k-point, searched from several starting structures in PBEsol, relaxed in VASP, given its energies by single points in our DFT code, corrected for its size, and set against HSE06's band edges, with VASP's changes of energy in a larger supercell of 168 atoms", "program": "VASP 6.6.1 for the supercells' structures, with our DFT code for their energies, our DFT code for the band edges and the permittivity, and pydefect 0.10.1 for the correction", "known_error": "Twenty-four acceptors' levels were 0.26 eV from measured ones on average, and mostly too deep; formation energies were 0.5 eV off for Schottky and Frenkel pairs, nearly all in halides, and a like calculation of neutral oxygen vacancies was 0.8 eV off; those tests had no larger supercell, with which 21 acceptors' error fell from 0.22 to 0.16 eV. All those tests but the oxygen vacancies' had VASP's energies for the supercells, and not our DFT code's. The cells weren't relaxed again in our DFT code, which would usually change the energies only slightly."}, "notes": ["Charges from +3 to −1 were calculated, in a supercell of 70 atoms whose images lie 9.7 Å apart. There, at one mean-value k-point, away from Γ, VASP relaxed 57 defect structures with PBEsol, and then, with r²SCAN, the best at each charge that the defect held. A relaxation stops, often at its first step in the second functional, once it is predicted to gain under 4 meV more in the first or 8 meV in the second, and that gain is counted. One that runs out of steps may have up to 50 meV left. The size correction (after Kumagai and Oba) uses a static permittivity of 20 to 47 by axis.", "Each charge's spin was chosen at a k-point that splits degenerate levels, and in PBEsol unless another came close there, so a higher one may be the true one. Only the nearest neighbours are listed, so longer bonds may be left out. In such a compound of Ta, HSE06's gap may be too wide as well as too narrow, and the levels' depths err with it. The edges' error also passes into the formation energies of charged states, and of those with a shallow or localised carrier.", "The remaining notes are on the crystal's structure and ground state.", "In a wide-gap oxide of Ti, V, Nb, Ta, Mo or W, the gap in r²SCAN is typically 0 to 15% below the measured edge of absorption, by our tests."], "structure": {"cell": {"a": 12.82, "b": 4.867, "c": 5.534, "beta": 103.83}, "sites": [["Ta", "8f", 0.1403, 0.2463, 0.2653], ["O", "4e", 0, 0.1032, 0.25], ["O", "8f", 0.1103, 0.4452, 0.975], ["O", "8f", 0.2049, 0.0707, 0.6276]], "relaxed_in": "r²SCAN", "starting_structure": "a calculated one from the Open Quantum Materials Database"}, "values": {"host_band_gap_eV": 4.69, "stable_charges": [3, -1], "transition_levels": [{"charges": "+3/-1", "above_valence_band_eV": 1.52, "below_conduction_band_eV": 3.17}], "formation_energy_with_fermi_level_at_valence_band_top_eV": {"+3": -1.59, "+2": 0.67, "+1": 2.28, "-1": 4.49}, "formation_energy_with_fermi_level_in_mid_gap_eV": 2.14, "growth_for_these_energies": {"favours_the_defect": "most", "chemical_potentials_from_elements_at_0_K_eV": {"Si": -6.86, "Ta": -8.07}, "in_equilibrium_with": ["O₂ gas at 1000 K and 1 bar", "solid SiO₂ from the Materials Project"]}, "unpaired_electrons": {"+3": 2, "-1": 0}}, "ground_state": {"method": "r²SCAN", "program": "our DFT code", "energy_above_hull_meV_per_atom": 0, "magnetic_order": "none"}, "notes_on_the_results": {"notes": ["Aligned by the mean electrostatic potential, HSE06's valence-band top lies 0.72 eV below r²SCAN's, and its conduction-band bottom 0.33 eV above r²SCAN's, whose gap is 3.64 eV with the supercell's settings. These values leave out spin–orbit coupling, which narrows the ground state's gap by 0.04 eV. Unless it is said below, a deep level stays put while those edges move, so its depth changes by that edge's shift.", "The formation energies and levels are from single points in our DFT code with r²SCAN, at the same k-point, on the structures that VASP relaxed: the perfect cell's and the defect's at charges of +3, +2, +1, 0 and −1, and also as the trapped hole distorts it. The elements' energies are our DFT code's too, as the chemical potentials are. The structures, the spins, the orbitals that decide which states count, the changes in the larger supercell and the relaxation that follows a capture are VASP's. So are r²SCAN's own gap and band edges above.", "With r²SCAN, VASP also relaxed the states that are stable or nearly so in a larger supercell, of 168 atoms whose images lie 12.8 Å apart, and corrected them likewise. That changed their energies by +0.32 eV at +3, +0.25 eV at +2, 0.00 eV at +1, −0.08 eV at 0, −0.03 eV at 0 with the hole trapped and +0.02 eV at −1. The results include those changes, while the structures, the relaxation that follows a capture and any other state's energy are the first cell's. Counting from the valence-band top, the first cell alone gave (+3/−1) at 1.59 eV.", "The level (+3/−1) takes more than one electron at once (negative U), and there the charge +2 lies 0.74 eV higher, +1 lies 0.83 eV higher and 0 lies 0.28 eV higher with its hole self-trapped (and its self-interaction taken out).", "At a charge of −1, it has 6 O at 1.74 to 1.91 Å, where Ta had 6 O at 1.84 to 2.15 Å. At a charge of +3, with two unpaired electrons and 92% of the atoms' spin on two O, it has 4 O at 1.62 to 1.68 Å, where Ta had 6 O at 1.84 to 2.15 Å (of which 3 O are now 2.56 to 3.45 Å away), and lies 1.6 Å off the site, and one O atom has moved 1.7 Å off its site, and two O have formed a bond of 1.24 Å.", "The following capture's numbers are only for information, and aren't settled, since one of its two states is never stable. At a charge of 0 the defect can capture an electron from the conduction-band bottom, which frees 3.46 eV. The atoms then move, by 3.4 amu^½ Å in mass-weighted distance, and give 1.25 eV to phonons, so the emission peaks at 2.21 eV. Of that relaxation, 0.35 eV is the correction for the cell's size, mostly for the ions' polarisation beyond it. The motion and its forces are only those within the cell. By the forces that set off that motion, the phonons' mean energy is 57 meV, and so the Huang–Rhys factor is 22. That makes the band 0.63 eV wide at half its height in the cold, and 0.70 eV at 300 K. The two states' parabolas cross 0.97 eV up, which is the classical barrier to capture without light. Any error in HSE06's gap passes into these energies. This capture is at the level (0/−1), 1.24 eV above the valence-band top and 3.46 eV below the conduction-band bottom. That isn't among the levels above, since the state at a charge of 0 misses being stable by 0.28 eV where it comes nearest. In that state the hole traps itself. 76% of its orbital is on one O. The O's bond to Si, of 1.88 Å, lengthens by 0.02 Å, and its 2 bonds to Ta, of 2.15 Å, lengthen by between 0.19 and 0.24 Å.", "With the Fermi level at the valence-band top, the formation energy is 3.25 eV at a charge of 0. By these runs that charge is never stable.", "O₂ is taken as no richer than at 1000 K and 1 bar, and all else is at 0 K. With the Fermi level less than 0.53 eV above the valence-band top, or less than 0.20 eV below the conduction-band bottom, its energy is below zero, so it would form until it had pushed the Fermi level back.", "The functionals r²SCAN and HSE06 agree that this defect can turn positive (a donor level) or negative (an acceptor level), and that it is stable at a charge of +3 and −1. A level counts here however deep it is, and needn't dope the crystal. The one level that can be compared is (+3/−1): r²SCAN and HSE06 put it 32% and 34% of the way up their gaps, and differ by 2% of the gap. These results aren't independent: the hybrid starts from r²SCAN's structures and spins and tries no other charge, and r²SCAN takes HSE06's band edges. The defect wasn't calculated in DD-RSH-CAM. The programs differ too, since r²SCAN's energies are our DFT code's and a hybrid's are VASP's, which can account for part of any disagreement. In r²SCAN, the two programs put this defect's levels up to 0.08 eV apart, or 1.8% of the gap."]}, "run_times": {"this_property": ["Our DFT code, r²SCAN single point, 8 runs: from 4 s (14 atoms, 60 k-points) to 2.2 min (70 atoms, 1 k-point, spin-polarised, charged cell) on 4 vCPUs, summing to 8.8 min.", "Our DFT code, HSE06 single point with band energies (14 atoms, 36 k-points, bands at 7 k-points): 61 s on 16 vCPUs (AMD EPYC).", "Our DFT code, r²SCAN single point with band energies, 2 runs (14 atoms, 120 k-points): 8 s (bands at 4 k-points) and 30 s (bands at 15 k-points) on 4 vCPUs.", "Our DFT code, r²SCAN DFPT Γ-point phonons, permittivity and Born charges with their ground state (14 atoms, 60 k-points, further k-points of its own for the field's response): 23 s on 16 vCPUs (AMD EPYC).", "pydefect, finite-size charge corrections, 71 runs: 2 to 4 s each on 4 vCPUs, summing to 2.8 min.", "Its runs, timed or not, include those on the perfect crystal, and any on an element, but not those behind its hull of competing phases."]}}